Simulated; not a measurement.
{"formula": "Pb2Se5", "space_group": "P1", "property": "infrared spectrum", "method": {"name": "r²SCAN+rVV10, from the harmonic vibrations at Γ and the Born charges, with the response to a field in r²SCAN", "program": "dft", "known_error": "In our tests of r²SCAN on 200 measured infrared and Raman lines of 41 crystals, half of the frequencies were within 1.6% and nine in ten within 7%, soft ones worst, but no intensity was compared with a measurement."}, "notes": ["By symmetry, the optical modes are 18A, seen in both Raman and infrared spectra.", "Only a few kinds of bond are examined in naming a mode's motion, so it may also stretch others.", "The lines are at their harmonic, transverse frequencies. Stability away from Γ wasn't calculated. Intensities are areas, averaged over directions and for a mole of the formula as it's written. A relative one has the largest as 100. Only the main shares of the kinetic energy are given.", "r²SCAN can greatly overstate the polar distortion of a salt of Pb or Bi, and the frequencies and the static permittivity may then be well off.", "The remaining notes are on the crystal's structure and ground state.", "The ground state's two gaps alone don't show whether spin–orbit coupling has inverted the bands.", "Without spin–orbit coupling, the gap in r²SCAN+rVV10 of a compound of Pb, Bi or Po can be far wider than the real one, as it is in PbTe and Bi₂Te₃."], "caution": "Some of these results are doubtful; see the notes after them.", "structure": {"cell": {"a": 5.412, "b": 6.06, "c": 6.213, "alpha": 95.35, "beta": 94.67, "gamma": 106.42}, "sites": [["Pb", "1a", 0, 0, 0], ["Pb", "1a", 0.2205, 0.483, 0.4666], ["Se", "1a", -0.0156, -0.0627, 0.4948], ["Se", "1a", 0.1411, 0.5626, 0.99], ["Se", "1a", 0.5566, 0.5569, 0.8929], ["Se", "1a", 0.5732, 0.246, 0.2475], ["Se", "1a", 0.5778, 1.0054, 0.5402]], "relaxed_in": "r²SCAN+rVV10", "starting_structure": "a calculated one from the Alexandria database"}, "values": {"infrared_active_lines": 18, "strongest_line_cm-1": null}, "ground_state": {"method": "r²SCAN+rVV10", "program": "dft", "energy_above_hull_meV_per_atom": 88, "magnetic_order": "none"}, "notes_on_the_results": {"notes": ["In r²SCAN+rVV10 the gap is only 0.27 eV, under the 0.3 eV that we ask of an infrared spectrum. So the spectrum's numbers are only as calculated, and none but the number of lines counts as a value.", "The second strongest line, at 46 cm⁻¹, is 94% as strong as the strongest, so a small error could make them change places.", "The Born charges, as means over directions and each element's atoms, are 4.33 for Pb and −1.73 for Se. A line's dipole needn't follow from the mean Born charges, since their principal values run from 3.22 to 5.09 for Pb and from −3.98 to 2.83 for Se.", "Spin–orbit coupling may invert the bands, and these values, which leave it out, could then be far off.", "The remaining notes are on the crystal's structure and ground state.", "The crystal's relaxation moved far from the starting structure."]}, "run_times": {"this_property": ["r²SCAN+rVV10 finite-difference Γ-point phonons with their ground state, 2 runs (7 atoms): 4.2 min (210 k-points) and 17 min (840 k-points) on 16 vCPUs (AMD EPYC).", "r²SCAN DFPT permittivity and Born charges with their ground state (7 atoms, 210 k-points, 441-point k-mesh for the density and further k-points of its own for the field's response): 3.1 min on 16 vCPUs (AMD EPYC).", "Together these used 6.4 vCPU-hours."]}}